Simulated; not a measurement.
{"step": "Mo(OH)N* + H* → MoN* + H2O*", "face": "β-Mo₂N(001)", "about": "Part of a network of reactions for the thermal atomic layer deposition of Mo2N on itself. The slab was cut from the crystal at rev-vdW-DF2's lattice (a = 4.244, c = 7.987 Å), and is 10.3 Å thick, with its lowest 67% of atoms held and Mo and N outermost. In rev-vdW-DF2 it had the lowest surface energy of 12 endings with the film's own formula, of 8 low-index faces that aren't polar, each in its smallest cell. In rev-vdW-DF2's tests of this slab with Cl, CO and an adatom, a finer k-mesh than the energies' moved an energy of adsorption by up to 0.03 eV (1.3%), a wider cell (where the site was the same) by 0.01 eV (0.4%), and more held layers by 0.01 eV (0.6%), where the percentages are of those energies' mean size. In rev-vdW-DF2 3.5% of the bulk crystal's phonon modes are imaginary, down to 125i cm⁻¹, so it may distort, though this slab didn't. By that functional's static energies this ending would take up more N wherever the film is stable, so a lone fragment here binds to a face that would probably be partly covered. Vibrations are taken on a rigid slab, so by the reduced mass the stretch of a bond to one of its N, other than H's, can be a quarter or more too low. The film is taken to be this form of the crystal, though it may grow in another, or be amorphous.", "method": "Plane-wave PAW DFT in our DFT code. rev-vdW-DF2 made the structures and vibrations, from starts that learned potentials proposed, and r²SCAN+rVV10, optB88-vdW and RPBE are single points on those structures. optB88-vdW is close kin to rev-vdW-DF2, so their agreement shows little, and RPBE has no dispersion, so it binds large fragments too weakly. A star marks what is adsorbed. Each fragment is alone in its cell on a clean face, where a film that grows is crowded and rough. Energies are electronic, with no zero-point energy unless they say so. The slab is Mo72N36, with its lowest 72 atoms held, in a cell of 1.08 nm² by 25 Å, with a dipole correction. Its k-mesh is 2×2 shifted for structures and 3×3 shifted for energies, which are extrapolated from a Gaussian smearing of 0.2 eV. Each energy had a search for lower electronic states. rev-vdW-DF2's also tested for a magnet, and the other methods have spin only where it found one. Wavenumbers are with the slab held still, so by the reduced mass the stretch of a bond to one of its atoms is too low, by up to about half where that atom is much the lighter. Reactants and products are each at their lowest found, and apart, from runs that aren't among those timed here. Atoms count as bonded within 1.22 times the sum of their covalent radii plus 0.1 Å, and hollows of different stacking aren't told apart.", "search": "The learned potential PET-MAD began 36 scans and 80 guesses with the bonds half made, and refined the lowest. Another learned potential climbed from 32 copies of the lowest tops. DFT tried 2 of the lowest paths, and a lower one may exist. Moves between sites and conformers are taken to be faster than the step. One calculator jumped between all these structures, which is the likely cause of any warning on its trajectory's energy.", "known_errors": ["Against 15 barriers of small molecules on Ru, Rh, Ir and NiAl, derived from measurements (three are those of functionals that match molecular beams, one of them RPBE), the mean absolute error was 0.41 eV (46% of the mean size) in rev-vdW-DF2, 0.50 (55%) in r²SCAN+rVV10, 0.35 (39%) in optB88-vdW and 0.16 (18%) in RPBE. On average rev-vdW-DF2 put the 7 from the gas 0.56 eV (77%) too low, the 5 splittings on the surface 0.29 eV (31%) too low and the 3 recombinations 0.28 eV (22%) too high. In rev-vdW-DF2, 29 differences between them of over 0.2 eV (0.87 on average) were 58% off, and 86% had the right sign. So rev-vdW-DF2 missed our pass mark (0.2 eV and 25%, with differences under 50% off and 85% right in sign). RPBE met it. Trends between faces are barely tested. No measured case had a halogen, a precursor or a large ligand, or was on Mo or a silicide.", "In all 26 whole reactions that were checked against tabulated enthalpies (of metal halides, carbonyls and RuO₄), all four methods put the way from the gaseous precursor to the film too far uphill, by a mean 1.6 to 1.9 eV a molecule (47% to 57% of the mean size). Their spread doesn't show this error, and how it's shared among the steps is unknown.", "A random 162 steps were searched again on PET-MAD alone, about three times as hard and from another seed. In rev-vdW-DF2 its top was over 0.1 eV lower (about 14% of a typical barrier) in 24, and that much higher in 11. Only 10 of the lower ones were converged saddles that lead to the products, and those were at most 0.5 eV lower.", "As a test of the program alone, VASP made r²SCAN+rVV10 single points on the same structures for 1099 steps of smaller fragments without spin. Its barriers differed from our DFT code's by a mean 0.004 eV (0.6% of their mean size), and by at most 0.03."], "outcome": "The top is a saddle that was converged on DFT's forces, with a negative curvature along its mode. DFT relaxations from its two sides gave the structures before and after it. Those could stop at 0.05 eV/Å, so either may be a shelf and no true minimum. It's the highest point of a path of several stages, not all of which DFT followed.", "top_above_the_reactants_eV": {"rev-vdW-DF2": 2.28, "r²SCAN+rVV10": 2.51, "optB88-vdW": 2.21, "RPBE": 2.07, "range": "0.44 eV, 19% of their mean size (0.30 eV without RPBE)"}, "reaction_energy_eV": {"rev-vdW-DF2": 1.59, "r²SCAN+rVV10": 1.71, "optB88-vdW": 1.56, "RPBE": 1.59, "range": "0.15 eV, 9% of their mean size (0.15 eV without RPBE)", "signs": "agree"}, "rates": {"about": "By transition-state theory, at kT/h over the highest in free energy of the top and the two sides, with no tunnelling, diffusion or count of equivalent paths. Where two fragments meet, a constant is per site, and is to be multiplied by both coverages. The adsorbate's atoms vibrate harmonically on a rigid slab, with imaginary modes and those under 50 cm⁻¹ raised to that, which understates the entropy of what is loosely bound.", "°C": [200, 300, 400], "forward": {"rev-vdW-DF2_zero_point_change_to_the_top_eV": 0.12, "rev-vdW-DF2_prefactor_over_the_top_at_300_°C_per_s": "3.9e+13", "log10_rate_constant_per_s": {"rev-vdW-DF2": [-12.0, -7.5, -4.4], "r²SCAN+rVV10": [-14.4, -9.5, -6.1], "optB88-vdW": [-11.3, -6.9, -3.9], "RPBE": [-9.8, -5.6, -2.8], "range": [4.6, 3.9, 3.3], "range_without_RPBE": [3.1, 2.6, 2.2]}}, "backward": {"rev-vdW-DF2_zero_point_change_to_the_top_eV": -0.05, "rev-vdW-DF2_prefactor_over_the_top_at_300_°C_per_s": "6.6e+12", "log10_rate_constant_per_s": {"rev-vdW-DF2": [6.0, 7.2, 8.1], "r²SCAN+rVV10": [4.8, 6.2, 7.2], "optB88-vdW": [6.3, 7.5, 8.3], "RPBE": [8.2, 9.1, 9.7], "range": [3.4, 2.9, 2.5], "range_without_RPBE": [1.5, 1.3, 1.1]}}}, "in_rev-vdW-DF2": {"apart": {"Mo(OH)N*": "Mo to 4 Mo; N to 1 Mo; O to 1 Mo", "H*": "H to 4 Mo", "MoN*": "Mo to 4 Mo; N to 2 Mo", "H2O*": "O to 1 Mo"}, "along_the_path": {"before": {"eV_against_the_top_on_the_structures_mesh": -0.67, "parting_Mo1–O3_Å": 2.25, "forming_O3–H5_Å": 0.99, "bonded": "Mo to 4 Mo; N to 1 Mo"}, "top": {"eV_against_the_top_on_the_structures_mesh": 0.0, "parting_Mo1–O3_Å": 3.7, "forming_O3–H5_Å": 1.0, "bonded": "Mo to 4 Mo; N to 1 Mo"}, "after": {"eV_against_the_top_on_the_structures_mesh": -0.4, "parting_Mo1–O3_Å": 4.84, "forming_O3–H5_Å": 0.99, "bonded": "Mo to 4 Mo; N to 1 Mo; O to 1 Mo"}}, "at_the_top": {"bonds_to_the_slab_Å": {"Mo1–Mo(s)": [2.68, 2.71, 2.71, 2.93], "N2–Mo(s)": [2.04]}, "own_bonds_Å": {"Mo1–N2": 1.74, "O3–H4": 0.98, "O3–H5": 1.0}, "bader_charge_e": -0.55, "bader_charges_e": {"Mo1": 0.56, "N2": -0.98, "O3": -1.18, "H4": 0.55, "H5": 0.51}, "work_function_eV": {"clean": 4.15, "with_it": 3.81}, "d_band_centre_of_the_bonded_atoms_when_clean_eV": -0.3, "largest_move_of_a_slab_atom_Å": 0.21, "wavenumbers_cm-1": "90i 59 109 118 142 177 250 300 371 457 503 860 1442 3149 3526", "structure_Å": "Mo1 0.00 0.00 1.66; N2 -1.21 1.23 1.85; O3 3.04 -2.11 1.84; H4 3.17 -1.92 2.80; H5 3.09 -3.09 1.70; Mo(s) 1.46 1.31 -0.21; Mo(s) -1.32 -1.47 -0.20; Mo(s) 1.57 -1.56 -0.26; Mo(s) -1.39 1.37 -0.18"}}, "doubts": ["Some of these results are doubtful; see the notes after them."], "notes_on_the_results": {"doubts": ["The top had the program's warning on its electronic state: density in vacuum."]}, "run_times": ["a search for a fragment's poses with the learned potential PET-MAD (112 atoms): 608 s on 16 vCPUs (AMD EPYC).", "a search for a step's saddles with the learned potential PET-MAD (113 atoms): 3,159 s on 16 vCPUs (AMD EPYC).", "rev-vdW-DF2 search for a saddle and its ends in our DFT code, with the learned potential PET-MAD choosing the steps, 2 runs (113 atoms): 688 to 1,202 s each on 16 vCPUs (AMD EPYC).", "rev-vdW-DF2 relaxation of a slab in our DFT code (108 atoms): 56 s on 16 vCPUs (AMD EPYC).", "rev-vdW-DF2 single point on a slab in our DFT code, with a search for lower electronic states, 3 runs (108 to 113 atoms): 35 to 473 s each on 16 vCPUs (AMD EPYC, Intel Xeon).", "r²SCAN+rVV10 single point on a slab in our DFT code, with a search for lower electronic states, 2 runs (108 to 113 atoms): 332 to 358 s each on 16 vCPUs (AMD EPYC, Intel Xeon).", "optB88-vdW single point on a slab in our DFT code, with a search for lower electronic states, 2 runs (108 to 113 atoms): 107 to 247 s each on 16 vCPUs (Intel Xeon).", "RPBE single point on a slab in our DFT code, with a search for lower electronic states, 2 runs (108 to 113 atoms): 66 to 180 s each on 16 vCPUs (AMD EPYC, Intel Xeon).", "searches for saddles and their ends with a learned potential, and not DFT (113 atoms): 31 s on one shared H100.", "rev-vdW-DF2 force constants of an adsorbate by finite differences in our DFT code (113 atoms): 1,484 s on 16 vCPUs (Intel Xeon)."]}